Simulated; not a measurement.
{"formula": "PuNi2", "space_group": "Fd-3m", "property": "Bader charges", "method": {"name": "r²SCAN, with Bader's analysis of the density", "program": "our DFT code", "known_error": "In our tests on over 100 crystals, our DFT code's and VASP's mean charges of an element differed by 0.01 e in the median, and by about 0.3 e at most, in perchlorates, where our DFT code's match a calculation with all the electrons."}, "notes": ["A Bader charge is not an oxidation state: in a salt it's usually smaller, and in an alloy it also counts how the atoms share the space.", "Our own script averages the atoms' charges, and gives any maximum of the density on a bond between two like atoms of a non-metal or metalloid to those atoms.", "Electrons between the atoms, as in an electride, count as an atom's unless the density has a maximum there.", "The values leave out spin–orbit coupling.", "The remaining notes are on the crystal's structure and ground state.", "A partly filled 5f shell has several states in r²SCAN, and a calculation can end in one that is up to 0.1 eV per atom above the lowest, with another gap and another ranking of the magnetic orders. In our tests, r²SCAN's volumes for metals with moments on plutonium ran from 6% too small to 10% too large.", "The ground state's moments on plutonium are the spins alone, without the orbital moments that spin–orbit coupling brings. The real moments on plutonium, and their order, may be quite different, and in many such metals they vanish.", "DFT can miss strong correlation in the 5f bands of plutonium, so the real states at the Fermi level may be quite different.", "r²SCAN can give a metal moments that are too large, or that the real one lacks, and can choose the wrong order."], "caution": "The crystal's structure or ground state is in some doubt; see the notes after the results.", "structure": {"origin_choice": 2, "cell": {"a": 7.092}, "sites": [["Pu", "8a", 0.125, 0.125, 0.125], ["Ni", "16d", 0.5, 0.5, 0.5]], "relaxed_in": "r²SCAN", "starting_structure": "a measured one from the Crystallography Open Database"}, "values": {"mean_charges_e": {"Pu": 0.96, "Ni": -0.48}, "mean_basin_volumes_Å3": {"Pu": 18.6, "Ni": 13.0}}, "ground_state": {"method": "r²SCAN", "program": "our DFT code", "energy_above_hull_meV_per_atom": 0, "magnetic_order": "antiferromagnetic"}, "notes_on_the_results": {"notes": ["The remaining notes are on the crystal's structure and ground state.", "Learned potentials relaxed some other structures of this formula and put them higher, and DFT didn't calculate them, so one may still be lower.", "Relaxing the crystal in its magnetic order failed or led to another order, so its structure is not its own minimum.", "Spin–orbit coupling takes the ground state's density of states at the Fermi level from 0.51 to 0.80 per eV per atom. So large a change may come from a sharp peak, and is then unreliable."]}, "run_times": {"this_property": ["Our DFT code, r²SCAN single point with Bader charges (12 atoms, 490 k-points, spin-polarised): 49 s on 16 vCPUs (AMD EPYC)."]}}